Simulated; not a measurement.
{"formula": "Rb2Li3F5", "space_group": "Ibam", "property": "refractive index and optical absorption", "method": {"name": "r²SCAN by independent particles, moved to HSE06's gap, without excitons, local fields, phonons or spin–orbit coupling", "program": "dft", "known_error": "In our tests on 54 crystals with direct gaps over 1.2 eV, it missed the refractive index measured below the gap by 3% on average, while Abbe numbers were about a quarter too high, and absorption near the edge was often only half the measured."}, "notes": ["The onsets rest on HSE06's gap, which is too narrow in such halides, and leave out excitons, which lower a real edge and so take back part of that error. In our tests on five, that gap lay from 1.5 eV under the measured edge of absorption to 0.3 above it.", "The remaining notes are on the crystal's structure and ground state.", "The gap of a halide in r²SCAN is typically 25 to 35% too narrow, by our tests."], "values": {"refractive_index_at_long_wavelengths": 1.36, "electronic_permittivity": 1.85, "refractive_index_at_589_nm": 1.36, "refractive_index_at_589_nm_by_polarisation": {"along a": 1.36, "along b": 1.37, "along c": 1.36}, "birefringence_at_long_wavelengths": 0.004, "birefringence_at_589_nm": 0.004, "abbe_number": 97, "onset_of_direct_absorption_at_1_per_μm_eV": 7.8, "onset_above_band_gap_eV": 0.21, "onset_of_direct_absorption_at_10_per_μm_eV": 9.02, "direct_absorption_at_589_nm_per_μm": 0, "efficiency_of_an_ideal_solar_cell_0.5_μm_thick_by_direct_absorption_percent": 0.0}, "structure": {"cell": {"a": 7.915, "b": 15.273, "c": 5.505}, "sites": [["Rb", "8j", 0.1726, 0.3229, 0], ["Li", "4a", 0, 0, 0.25], ["Li", "8j", 0.1537, 0.5399, 0], ["F", "4b", 0.5, 0, 0.25], ["F", "8j", 0.1557, 0.9709, 0], ["F", "8j", 0.1712, 0.6604, 0]], "relaxed_in": "r²SCAN", "starting_structure": "a calculated one from the Alexandria database"}, "ground_state": {"method": "r²SCAN", "program": "dft", "energy_above_hull_meV_per_atom": 64, "magnetic_order": "none"}, "notes_on_the_results": {"notes": ["Every transition is moved up by 1.25 eV, which makes the least direct gap 7.58 eV, as in HSE06. That is also its band gap.", "The transition across r²SCAN's least direct gap, at Γ, is forbidden or nearly so: its Kane energy 2|p|²/m is under 0.01 eV. The first transition at that point whose mean Kane energy is 1 eV or more lies 0.17 eV higher.", "Some polarisation reaches 1 per μm at 7.75 eV, and at 7.91 eV all of them do, a spread of 0.16 eV. By axis, it is first reached at 7.91 eV along a, 7.86 eV along b and 7.75 eV along c.", "Up to 15 eV, the mean ε₂, smoothed by 0.1 eV, has peaks of 1.1 at 11.7 eV, 1.2 at 12.5 eV and 1.3 at 13.3 eV."]}, "run_times": {"this_property": ["HSE06 single point with band energies (20 atoms, 16 k-points, bands at 3 k-points): 18 s on 16 vCPUs (Intel Xeon).", "r²SCAN single point with independent-particle optics (20 atoms, 48 k-points, 135 bands, k·p interpolation between the k-points): 2.1 min on 4 vCPUs (Intel Xeon).", "r²SCAN single point with independent-particle optics (20 atoms, 48 k-points, 1 k-point for the optics, 46 empty bands): 36 s on 4 vCPUs (Intel Xeon).", "Together these used 16 vCPU-minutes."]}}